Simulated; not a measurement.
{"formula": "HoAu", "space_group": "Pm-3m", "property": "surface energy and work function", "of": {"face": "(1 1 1)", "terminations": ["Au, with Ho at 1.03 Å beneath it as cut", "Ho, with Au at 1.03 Å beneath it as cut"]}, "method": {"name": "r²SCAN on a slab", "program": "our DFT code", "known_error": "In our r²SCAN tests, work functions were 0.2 eV too low on average and up to 0.7 (37 faces of 16 crystals), and five elements' mean surface energies within 21% of measurement; compounds' are untested."}, "notes": ["The surface stress is rough: in our test on one face of a metal, it went from 0.8 to 1.9 N/m with the mesh and the thickness.", "The cut breaks 27.4 Ho–Au (3.08 Å), 13.7 Au–Au (3.55 Å) and 13.7 Ho–Ho (3.55 Å) bonds per nm², for the two new faces together.", "The slab's two sides differ, so its energy and stress are their means, and any pair of numbers is in the order of the terminations.", "The slab is bare and stoichiometric. A learned potential (PET-OMat) chose its cut and starting positions, from which r²SCAN relaxed it, with its middle held. A reconstruction may have been missed, and no other thickness was tried.", "The values leave out spin–orbit coupling.", "The remaining notes are on the crystal's structure and ground state.", "A real form can lie above another if it is made at high pressure or temperature. DFT can also misrank two forms, as r²SCAN puts rutile above anatase, and hcp Co above bcc.", "Ho is calculated as trivalent, with its 4f electrons held in the core, so their moment and levels are left out. Its PAW file is pslibrary's, regenerated with an added f projector that was set by agreement with VASP.", "The ground state's values with spin–orbit coupling are our DFT code's without it, plus the changes that VASP finds in r²SCAN, since our DFT code can't add it with our PAW files that hold 4f electrons in the core."], "structure": {"cell": {"a": 3.553}, "sites": [["Ho", "1a", 0, 0, 0], ["Au", "1b", 0.5, 0.5, 0.5]], "relaxed_in": "r²SCAN", "starting_structure": "a measured one from the Crystallography Open Database", "slab": {"atoms": 16, "thickness_A": 16.4, "surface_cell": {"a": 5.02, "b": 5.02, "gamma": 60.0}}}, "values": {"mean_surface_energy_J_per_m2": 1.2, "work_function_eV": [3.55, 2.61], "mean_tensile_surface_stress_averaged_over_directions_N_per_m": 1.6, "outer_atoms_move_out_from_slab_middle_A": [{"Au": -0.36}, {"Ho": -0.14}]}, "ground_state": {"method": "r²SCAN", "program": "our DFT code", "energy_above_hull_meV_per_atom": 36, "magnetic_order_without_4f_moments": "none"}, "notes_on_the_results": {"notes": ["Another cut of this face gives 1.2 J/m².", "The remaining notes are on the crystal's structure and ground state.", "The crystal lies 36 meV per atom above another structure of this formula, one from the Materials Project in space group Cmcm."]}, "run_times": {"this_property": ["The learned potential PET-OMat, first guess at the structure, which DFT may not use (2 atoms): 10 s on 4 vCPUs (AMD EPYC).", "The learned potential PET-OMat, screening and relaxations of candidate slabs, 3 runs (at most 112 atoms): from 21 s (1 face) to 50 s (7 faces) on 16 vCPUs, summing to 95 s.", "Our DFT code, r²SCAN relaxation in a fixed cell, 4 runs (cell with vacuum): from 12 s (16 atoms, 64 k-points, 4 steps) to 39 s (32 atoms, 40 k-points, 5 steps) on 16 vCPUs, summing to 86 s.", "Our DFT code, r²SCAN relaxation in a fixed cell (8 atoms, 121 k-points, cell with vacuum, 4 steps): 71 s on 4 vCPUs (Intel Xeon).", "Our DFT code, r²SCAN single point, 4 runs (cell with vacuum): from 10 s (16 atoms, 121 k-points) to 1.8 min (32 atoms, 77 k-points) on 16 vCPUs, summing to 3.1 min.", "Our DFT code, r²SCAN single point, 6 runs: from 34 s (4 atoms, 2,299 k-points) to 3.3 min (4 atoms, 2,464 k-points) on 4 vCPUs (Intel Xeon), summing to 8.7 min.", "Together these used 2.3 vCPU-hours.", "These runs were for 5 cuts of its faces together."]}}